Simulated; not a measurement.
{"formula": "Mg(VO)2(PO4)2", "space_group": "C2", "property": "orbital make-up of the electronic states", "method": {"name": "r²SCAN+U (U = 1 eV on V), with Löwdin's projections of the states", "program": "our DFT code", "known_error": "In our tests on eleven compounds of Cr to Ni, VASP's U, which acts on other orbitals than our DFT code's, gave the d states 1 to 9 points more of the valence edge, in one made the lowest empty state another band's, and moved the d states' centre up by up to 0.4 eV and the anion's p down by up to 0.6 in the five where those were compared, while another choice of orbitals often changes a share by 10 to 60% of itself."}, "notes": ["Our DFT code projects the states on free atoms' orbitals, made orthogonal by Löwdin's method, and our own script averages over energy, so counts and shares are approximate.", "A shell's centre is the mean energy of the middle 80% of its filled states, over all its element's atoms, and its marks are the means around their 10% and 90% points. Its count includes its share of the bonds, so a formally empty shell has one too.", "What a shell has below the lowest energy that is counted, as in the 2s bands of N, O and F, is left out, so its count can be short.", "Energies are from the valence-band top, and states are counted down to −12 eV. A shell may have gaps between its marks, so its centre is a mean and needn't be a level. Weight in a distant band can pull a mark far out, and the centre too.", "The U lowers the filled states of the shell that it acts on and raises the empty ones, so these figures depend on its size.", "The shares of the highest filled and the lowest empty state are means over any states that are degenerate with them. Those within 0.3 eV can differ, since a flatter band nearby can outweigh that state.", "The rest of the states lies in shells that aren't named, such as most elements' outer s, or in no orbital, as between the atoms. Most metals' empty p shells aren't projected on, so their neighbours' counts and shares take in part of that weight.", "The remaining notes are on the crystal's structure and ground state.", "r²SCAN+U can choose the wrong magnetic order, or give one to a crystal that really has none.", "A U can give moments to a compound with one d electron that really has none, as it does the metal SrVO₃, and VO₂, whose ions really pair."], "caution": "The crystal's structure or ground state is in some doubt; see the notes after the results.", "structure": {"cell": {"a": 9.454, "b": 6.238, "c": 6.298, "beta": 94.77}, "sites": [["Mg", "2a", 0, 0, 0], ["V", "4c", 0.2053, 0.7118, 0.7548], ["P", "4c", 0.2445, 0.224, 0.7465], ["O", "4c", 0.1266, 0.1958, 0.1913], ["O", "4c", 0.1438, 0.7368, 0.0571], ["O", "4c", 0.1455, 0.4172, 0.7476], ["O", "4c", 0.15, 0.0219, 0.7655], ["O", "4c", 0.1704, 0.7151, 0.4477]], "relaxed_in": "r²SCAN+U (U = 1 eV on V)", "starting_structure": "a calculated one from the Materials Project"}, "values": {"filled_shells": {"V 3d": {"electrons_per_atom": 3.0, "centre_eV": -3.73, "lower_mark_eV": -6.8, "upper_mark_eV": -0.2}, "P 3p": {"electrons_per_atom": 1.0, "centre_eV": -6.7, "lower_mark_eV": -7.7, "upper_mark_eV": -4.0}, "O 2p": {"electrons_per_atom": 5.0, "centre_eV": -4.39, "lower_mark_eV": -7.6, "upper_mark_eV": -2.2}}, "shares_within_0.3_eV_of_the_valence_band_top_percent": {"V 3d": 70, "O 2p": 27, "P 3p": 1, "the rest": 2}, "shares_within_0.3_eV_of_the_conduction_band_bottom_percent": {"V 3d": 72, "O 2p": 23, "the rest": 5}, "shares_of_the_highest_filled_state_percent": {"V 3d": 65, "O 2p": 34, "the rest": 1}, "shares_of_the_lowest_empty_state_percent": {"V 3d": 73, "O 2p": 21, "the rest": 6}, "other_spins_edge_below_the_valence_band_top_eV": 1.34, "other_spins_edge_above_the_conduction_band_bottom_eV": 0.71, "top_and_bottom_have_opposite_spins": false}, "ground_state": {"method": "r²SCAN+U", "program": "our DFT code", "energy_above_hull_meV_per_atom": 60, "magnetic_order": "ferromagnetic", "kind_of_order_is_decided_in_this_method": false}, "notes_on_the_results": {"notes": ["The remaining notes are on the crystal's structure and ground state.", "The crystal lies 60 meV per atom above another structure of this formula, one built by analogy with a form of NiV₂P₂O₁₀, in space group P2_1/c.", "The magnetic order is undecided, since the lowest states are too close to rank with confidence.", "The gap depends on the order: in r²SCAN+U and on the same k-points, another state, with opposed spins and no net moment, has a gap that is 0.07 eV wider.", "The electrons with a U may settle in several states, and this is the lowest that a search found in this cell."]}, "run_times": {"this_property": ["Our DFT code, r²SCAN+U single point with density of states (15 atoms, 100 k-points, 1,089-point k-mesh for the density of states, spin-polarised): 2.2 min on 16 vCPUs (Intel Xeon)."]}}